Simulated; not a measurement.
{"formula": "Ni2Pt6Zn", "space_group": "P4_2/mnm", "property": "orbital make-up of the electronic states", "method": {"name": "r²SCAN, with Löwdin's projections of the states", "program": "our DFT code", "known_error": "In our tests on 61 crystals, our DFT code and VASP agreed within 0.05 eV on a centre and 1 point on a share nine times in ten, but another choice of orbitals often changes a share by 10 to 60% of itself, and typically moves a centre by 0.1 eV, or by 0.3 for an early metal's d and 0.7 for a metal's p."}, "notes": ["Our DFT code projects the states on free atoms' orbitals, made orthogonal by Löwdin's method, and our own script averages over energy, so counts and shares are approximate.", "A shell's centre is the mean energy of the middle 80% of its filled states, over all its element's atoms, and its marks are the means around their 10% and 90% points. Its count includes its share of the bonds, so a formally empty shell has one too.", "In our tests against measurement (in arXiv:1505.05245 and arXiv:2007.11150), r²SCAN put the d states of Zn and Cd 1.6 to 3.2 eV too high.", "Energies are from the Fermi level, and states are counted down to −12 eV, or −17 for Zn 3d. A shell may have gaps between its marks, so its centre is a mean and needn't be a level. Weight in a distant band can pull a mark far out, and the centre too.", "Densities of states are of both spins, and are converged to about 5%, except beside narrow peaks and in dips. Those at the Fermi level are averaged over about 0.1 eV, so beside a steep edge they take in its tail.", "The rest of the states lies in shells that aren't named, such as most elements' outer s, or in no orbital, as between the atoms. Most metals' empty p shells aren't projected on, so their neighbours' counts and shares take in part of that weight.", "These states are calculated without spin–orbit coupling, which would split Pt 5d.", "The remaining notes are on the crystal's structure and ground state.", "r²SCAN can give a metal moments that are too large, or that the real one lacks, and can choose the wrong order."], "structure": {"cell": {"a": 8.095, "c": 3.876}, "sites": [["Ni", "4f", 0.3266, 0.3266, 0], ["Pt", "4g", 0.3456, 0.6544, 0], ["Pt", "8i", 0.0045, 0.6741, 0], ["Zn", "2a", 0, 0, 0]], "relaxed_in": "r²SCAN", "starting_structure": "a calculated one from the Alexandria database"}, "values": {"filled_shells": {"Ni 3d": {"electrons_per_atom": 8.7, "centre_eV": -1.94, "lower_mark_eV": -4.1, "upper_mark_eV": -0.5}, "Pt 5d": {"electrons_per_atom": 9.0, "centre_eV": -3.41, "lower_mark_eV": -6.0, "upper_mark_eV": -0.8}, "Zn 3d": {"electrons_per_atom": 10.0, "centre_eV": -7.15, "lower_mark_eV": -7.5, "upper_mark_eV": -5.6}}, "states_at_the_fermi_level_per_eV_per_atom": 0.71, "mean_states_per_eV_per_atom_in_ranges_from_the_fermi_level": {"−1.5 to 0 eV": 1.42, "−0.3 to 0 eV": 0.8, "0 to 0.3 eV": 0.67, "0 to 1.5 eV": 0.5}, "shares_at_the_fermi_level_percent": {"Pt 5d": 54, "Ni 3d": 34, "the rest": 11}, "states_at_the_fermi_level_per_eV_per_atom_of_its_element": {"Ni 3d": 1.1, "Pt 5d": 0.58, "Zn 3d": 0.014}}, "ground_state": {"method": "r²SCAN", "program": "our DFT code", "energy_above_hull_meV_per_atom": 22, "magnetic_order": "ferromagnetic"}, "notes_on_the_results": {"notes": ["Within 1.5 eV of the Fermi level the density of states, per eV and atom and averaged over about 0.1 eV, is highest (1.89) at −1.10 eV. Within 1.5 eV of the Fermi level it is lowest (0.24) at +1.45 eV."]}, "run_times": {"this_property": ["Our DFT code, r²SCAN single point with density of states (18 atoms, 225 k-points, 1,088-point k-mesh for the density of states, spin-polarised): 3.2 min on 16 vCPUs (Intel Xeon)."]}}